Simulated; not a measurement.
{"material": "amorphous La₀.₇Sr₀.₃O₁.₃₅ on GaN", "family": "amorphous insulators on GaN and silicon carbide", "design": {"channel": "GaN", "host": "La", "guest": "Sr", "share": 0.3, "nitrogen": 0}, "what": "one cell of amorphous La₀.₇Sr₀.₃O₁.₃₅", "formula": "La28Sr12O54", "method": "Quenched from the melt with the learned potential PET-MAD, which also gave the vibrations, and relaxed with its cell in r²SCAN (our DFT code). The gap with vibrations is from one snapshot, so its difference from the gap at rest is noisy. A gap is at Γ. It passes over one filled level for every 20 anions, and up to as many empty ones that are spread over fewer than ten atoms. The optical permittivity is from r²SCAN in VASP.", "check_against_measurements": {"summary": "Barriers for holes were compared with 18 photoemission values from three groups, mostly of simple oxides on GaN. A change of insulator within one group's values was 0.63 eV off, against 1.03 eV for predicting no change, but among the metal oxides alone it was hardly better than predicting no change. Barriers for electrons failed the same check (1.6 eV off, no better than no change), and oxynitrides, the interface's own dipole and the other properties are unchecked.", "properties": {"barrier for holes": {"bar": "missed, with an error in a change of 0.63 eV, where 0.5 was allowed and predicting no change gives 1.03", "least_change_taken_as_resolved": "0.65 eV"}}, "failed": {"barrier for electrons": "an error in a change of 1.63 eV, against a bar of 0.50 and 1.60 for predicting no change"}}, "known_limit": "Against 12 measured cases on GaN and SiC, ten of this method's conduction edges were within about 0.8 eV, as often high as low. MgO's was about 3 eV too low, and that of an oxide of Al and Ti 1.5 eV too high. So a change in the barrier for electrons between insulators was no better than predicting none.", "caveats": ["By our own rule, a cell is partly crystallised if its cations' strongest Bragg peak is over half a perfect crystal's. Glassy ones have 0.15 to 0.4 of it, and some lie between.", "The hybrid's gaps of these glasses can miss those of real films by about 2 eV either way. Silica's is 9.9 eV against a measured 8.9 (Afanas'ev and Stesmans, 2000), and MgO's barriers on GaN are 2.3 eV for holes and 0.1 for electrons, against a measured 1.2 and 2.8 (Supardan and colleagues, 2019)."], "quench_ps": 14.1, "partly_crystallised": false, "density_g_cm3": 5.259, "optical_permittivity_zz": 3.745, "gap_ev": {"r2scan": 3.288, "hse06": 4.253, "dielectric_dependent_pbe0": 5.122, "dielectric_dependent_pbe0_with_vibrations": 4.754}, "cations": {"La": {"anions_around": 5.464, "median_bond_angstrom": 2.402}, "Sr": {"anions_around": 5.75, "median_bond_angstrom": 2.57}}, "largest_force_left_ev_angstrom": 0.034, "structure_from_learned_potential": {"lattice_angstrom": [[12.179, 0.0, 0.0], [0.0, 12.179, 0.0], [0.0, 0.0, 12.179]], "sites_fractional": [["La", 0.7772, 0.8121, 0.5277], ["O", 0.4946, 0.4282, 0.4136], ["La", 0.3812, 0.8075, 0.3274], ["La", 0.1274, 0.2775, 0.439], ["O", 0.8551, 0.4191, 0.0814], ["La", 0.2647, 0.598, 0.8323], ["La", 0.8919, 0.0594, 0.236], ["O", 0.6665, 0.1107, 0.8961], ["O", 0.6595, 0.7863, 0.0181], ["Sr", 0.7598, 0.6099, 0.9808], ["O", 0.4431, 0.3959, 0.6664], ["O", 0.9555, 0.4385, 0.584], ["O", 0.4604, 0.874, 0.8465], ["La", 0.3731, 0.5201, 0.5388], ["O", 0.9562, 0.7633, 0.5667], ["La", 0.5673, 0.7238, 0.7319], ["O", 0.7471, 0.4622, 0.3497], ["La", 0.042, 0.0624, 0.9232], ["O", 0.1106, 0.4436, 0.095], ["O", 0.065, 0.6646, 0.3384], ["O", 0.116, 0.6828, 0.9192], ["Sr", 0.7628, 0.9395, 0.9423], ["O", 0.7821, 0.6994, 0.3634], ["La", 0.2807, 0.7973, 0.612], ["La", 0.0624, 0.5729, 0.5223], ["Sr", 0.1923, 0.5299, 0.2614], ["O", 0.4294, 0.604, 0.9387], ["La", 0.2365, 0.0455, 0.1797], ["O", 0.8289, 0.2391, 0.2585], ["O", 0.3613, 0.9982, 0.3129], ["O", 0.2129, 0.1516, 0.8917], ["La", 0.6966, 0.3721, 0.1861], ["O", 0.5625, 0.8241, 0.285], ["O", 0.0147, 0.4119, 0.3338], ["La", 0.2974, 0.9795, 0.8705], ["O", 0.8916, 0.7094, 0.1166], ["O", 0.2209, 0.1742, 0.5744], ["O", 0.1922, 0.9382, 0.0155], ["Sr", 0.0799, 0.0386, 0.6136], ["La", 0.7393, 0.8004, 0.2049], ["O", 0.6619, 0.6548, 0.568], ["Sr", 0.3036, 0.2673, 0.7392], ["La", 0.9112, 0.2671, 0.6765], ["O", 0.2119, 0.4548, 0.4627], ["O", 0.4956, 0.1676, 0.4174], ["La", 0.9977, 0.3125, 0.1707], ["O", 0.8974, 0.6294, 0.8239], ["O", 0.4073, 0.299, 0.916], ["Sr", 0.85, 0.329, 0.4347], ["O", 0.959, 0.1085, 0.7674], ["O", 0.9809, 0.1878, 0.511], ["O", 0.7054, 0.8654, 0.7015], ["La", 0.0073, 0.7628, 0.7715], ["O", 0.8714, 0.3734, 0.8285], ["O", 0.174, 0.9127, 0.7475], ["O", 0.1506, 0.6525, 0.6737], ["O", 0.96, 0.8854, 0.9316], ["La", 0.7916, 0.2582, 0.9457], ["O", 0.1988, 0.4256, 0.8502], ["La", 0.0566, 0.7936, 0.0661], ["O", 0.6522, 0.5838, 0.8141], ["O", 0.4482, 0.9932, 0.0694], ["O", 0.3558, 0.7073, 0.1689], ["O", 0.937, 0.1594, 0.0474], ["La", 0.4092, 0.2845, 0.2865], ["Sr", 0.0106, 0.4933, 0.9222], ["O", 0.0555, 0.9361, 0.2152], ["La", 0.2502, 0.3241, 0.0137], ["Sr", 0.5256, 0.4406, 0.8457], ["O", 0.3403, 0.1957, 0.1275], ["La", 0.6279, 0.5905, 0.3868], ["O", 0.392, 0.6495, 0.6876], ["La", 0.0366, 0.8432, 0.3867], ["La", 0.3641, 0.0575, 0.5096], ["Sr", 0.9001, 0.5704, 0.2605], ["O", 0.3263, 0.684, 0.4521], ["La", 0.4785, 0.8181, 0.0277], ["O", 0.4387, 0.9022, 0.5876], ["O", 0.7452, 0.986, 0.1511], ["O", 0.3448, 0.4269, 0.1743], ["O", 0.1874, 0.9162, 0.4841], ["O", 0.4585, 0.1497, 0.6598], ["Sr", 0.7921, 0.523, 0.6911], ["O", 0.5603, 0.231, 0.1929], ["O", 0.7368, 0.3131, 0.6097], ["O", 0.6335, 0.3471, 0.9963], ["La", 0.5563, 0.2844, 0.5609], ["La", 0.5122, 0.1783, 0.0116], ["La", 0.4584, 0.5581, 0.114], ["O", 0.1395, 0.1961, 0.2638], ["Sr", 0.5599, 0.0353, 0.2589], ["O", 0.6368, 0.5705, 0.1761], ["O", 0.8595, 0.9278, 0.3765], ["Sr", 0.5712, 0.0079, 0.7329]]}, "structure_after_r2scan": {"lattice_angstrom": [[12.342, -0.116, -0.144], [-0.116, 12.273, -0.472], [-0.144, -0.472, 12.12]], "sites_fractional": [["La", 0.8094, 0.7959, 0.5394], ["O", 0.5097, 0.4219, 0.4399], ["La", 0.3792, 0.816, 0.3473], ["La", 0.108, 0.2807, 0.4432], ["O", 0.8537, 0.4184, 0.0783], ["La", 0.2795, 0.6068, 0.8341], ["La", 0.9038, 0.0568, 0.317], ["O", 0.6735, 0.1078, 0.8732], ["O", 0.6699, 0.8059, 0.9834], ["Sr", 0.7683, 0.6075, 0.982], ["O", 0.4308, 0.4086, 0.6723], ["O", 0.992, 0.3898, 0.5763], ["O", 0.4344, 0.89, 0.8094], ["La", 0.3807, 0.5265, 0.5361], ["O", 0.9285, 0.6743, 0.61], ["La", 0.592, 0.7099, 0.7353], ["O", 0.7516, 0.4688, 0.3419], ["La", 0.0398, 0.0615, 0.9015], ["O", 0.1116, 0.429, 0.0969], ["O", 0.0479, 0.64, 0.3706], ["O", 0.1329, 0.6838, 0.9223], ["Sr", 0.7763, 0.9392, 0.8826], ["O", 0.7576, 0.7217, 0.3632], ["La", 0.3047, 0.8233, 0.6508], ["La", 0.0639, 0.5553, 0.5311], ["Sr", 0.1866, 0.5332, 0.2631], ["O", 0.4319, 0.6368, 0.9628], ["La", 0.2058, 0.05, 0.1991], ["O", 0.8237, 0.2377, 0.2483], ["O", 0.353, 0.9985, 0.3072], ["O", 0.1988, 0.1711, 0.8915], ["La", 0.6966, 0.3732, 0.1749], ["O", 0.5138, 0.8065, 0.1933], ["O", 0.0077, 0.4084, 0.3349], ["La", 0.3014, 0.0154, 0.8973], ["O", 0.8887, 0.7175, 0.1288], ["O", 0.2027, 0.1705, 0.5637], ["O", 0.1775, 0.9627, 0.022], ["Sr", 0.0711, 0.0195, 0.5948], ["La", 0.7205, 0.8008, 0.1977], ["O", 0.6775, 0.6435, 0.5802], ["Sr", 0.2951, 0.2735, 0.7367], ["La", 0.9028, 0.2432, 0.6597], ["O", 0.2253, 0.4512, 0.4515], ["O", 0.4793, 0.1825, 0.4151], ["La", 0.9866, 0.2988, 0.1665], ["O", 0.9108, 0.6218, 0.8486], ["O", 0.4103, 0.2818, 0.9094], ["Sr", 0.8407, 0.3351, 0.4261], ["O", 0.9446, 0.0836, 0.7423], ["O", 0.9505, 0.1658, 0.4823], ["O", 0.7089, 0.863, 0.7021], ["La", 0.0209, 0.7457, 0.7786], ["O", 0.8946, 0.3697, 0.8125], ["O", 0.1805, 0.932, 0.7553], ["O", 0.1744, 0.6616, 0.6696], ["O", 0.9618, 0.8814, 0.9193], ["La", 0.8011, 0.2678, 0.9238], ["O", 0.2214, 0.4388, 0.8581], ["La", 0.0474, 0.8044, 0.0656], ["O", 0.6595, 0.5655, 0.8143], ["O", 0.4492, 0.0148, 0.0408], ["O", 0.2297, 0.7436, 0.2483], ["O", 0.9345, 0.1733, 0.0084], ["La", 0.4156, 0.3088, 0.2868], ["Sr", 0.0283, 0.4865, 0.9254], ["O", 0.0374, 0.9336, 0.2237], ["La", 0.2586, 0.3321, 0.0213], ["Sr", 0.5156, 0.4487, 0.8669], ["O", 0.2818, 0.2189, 0.1729], ["La", 0.6252, 0.586, 0.4004], ["O", 0.4109, 0.6637, 0.6825], ["La", 0.0836, 0.8194, 0.3651], ["La", 0.3542, 0.0681, 0.5015], ["Sr", 0.8928, 0.5741, 0.2607], ["O", 0.4351, 0.6356, 0.3696], ["La", 0.4923, 0.8342, 0.9968], ["O", 0.443, 0.9052, 0.5433], ["O", 0.7308, 0.975, 0.2619], ["O", 0.3608, 0.4473, 0.1679], ["O", 0.2152, 0.8917, 0.4913], ["O", 0.4509, 0.1513, 0.6568], ["Sr", 0.8108, 0.5185, 0.6958], ["O", 0.5517, 0.2372, 0.1791], ["O", 0.7375, 0.3128, 0.6026], ["O", 0.6395, 0.346, 0.9807], ["La", 0.551, 0.2915, 0.5716], ["La", 0.5352, 0.1809, 0.9858], ["La", 0.4561, 0.606, 0.1548], ["O", 0.0711, 0.1651, 0.2808], ["Sr", 0.5425, 0.0512, 0.25], ["O", 0.6329, 0.5713, 0.1691], ["O", 0.9432, 0.9132, 0.4626], ["Sr", 0.5616, 0.0, 0.7021]]}, "run_times": ["r²SCAN and HSE06 on the channel's crystal in our DFT code (4 atoms): 11 s on 16 vCPUs (Intel Xeon).", "melt, quench and vibrations of the glass with PET-MAD, 6 runs (94 atoms): 1,243 to 1,308 s each on 4 vCPUs (AMD EPYC).", "r²SCAN relaxation of the glass in our DFT code, 6 runs (94 atoms): 327 to 1,416 s each on 16 vCPUs (Intel Xeon).", "levels of the glass in our DFT code, once with HSE06 and twice with dielectric-dependent PBE0, 6 runs (94 atoms): 475 to 871 s each on 16 vCPUs (Intel Xeon).", "melt and quench of the insulator on the channel with PET-MAD, 10 runs (271 atoms): 1,088 to 3,367 s each on 16 vCPUs (AMD EPYC).", "r²SCAN relaxation of the stack in our DFT code, 10 runs (361 atoms): 724 to 1,873 s each on 16 vCPUs (Intel Xeon)."]}